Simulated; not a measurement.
{"material": "amorphous Y₀.₇La₀.₃O₁.₅ on GaN", "family": "amorphous insulators on GaN and silicon carbide", "design": {"channel": "GaN", "host": "Y", "guest": "La", "share": 0.3, "nitrogen": 0}, "what": "one cell of amorphous Y₀.₇La₀.₃O₁.₅", "formula": "La12Y28O60", "method": "Quenched from the melt with the learned potential PET-MAD, which also gave the vibrations, and relaxed with its cell in r²SCAN (our DFT code). The gap with vibrations is from one snapshot, so its difference from the gap at rest is noisy. A gap is at Γ. It passes over one filled level for every 20 anions, and up to as many empty ones that are spread over fewer than ten atoms. The optical permittivity is from r²SCAN in VASP.", "check_against_measurements": {"summary": "Barriers for holes were compared with 18 photoemission values from three groups, mostly of simple oxides on GaN. A change of insulator within one group's values was 0.63 eV off, against 1.03 eV for predicting no change, but among the metal oxides alone it was hardly better than predicting no change. Barriers for electrons failed the same check (1.6 eV off, no better than no change), and oxynitrides, the interface's own dipole and the other properties are unchecked.", "properties": {"barrier for holes": {"bar": "missed, with an error in a change of 0.63 eV, where 0.5 was allowed and predicting no change gives 1.03", "least_change_taken_as_resolved": "0.65 eV"}}, "failed": {"barrier for electrons": "an error in a change of 1.63 eV, against a bar of 0.50 and 1.60 for predicting no change"}}, "known_limit": "Against 12 measured cases on GaN and SiC, ten of this method's conduction edges were within about 0.8 eV, as often high as low. MgO's was about 3 eV too low, and that of an oxide of Al and Ti 1.5 eV too high. So a change in the barrier for electrons between insulators was no better than predicting none.", "caveats": ["By our own rule, a cell is partly crystallised if its cations' strongest Bragg peak is over half a perfect crystal's. Glassy ones have 0.15 to 0.4 of it, and some lie between.", "The hybrid's gaps of these glasses can miss those of real films by about 2 eV either way. Silica's is 9.9 eV against a measured 8.9 (Afanas'ev and Stesmans, 2000), and MgO's barriers on GaN are 2.3 eV for holes and 0.1 for electrons, against a measured 1.2 and 2.8 (Supardan and colleagues, 2019)."], "quench_ps": 14.1, "partly_crystallised": false, "density_g_cm3": 5.467, "optical_permittivity_zz": 4.016, "gap_ev": {"r2scan": 3.84, "hse06": 4.781, "dielectric_dependent_pbe0": 5.509, "dielectric_dependent_pbe0_with_vibrations": 5.315}, "cations": {"La": {"anions_around": 6.333, "median_bond_angstrom": 2.465}, "Y": {"anions_around": 6.214, "median_bond_angstrom": 2.292}}, "largest_force_left_ev_angstrom": 0.008, "structure_from_learned_potential": {"lattice_angstrom": [[11.654, 0.0, 0.0], [0.0, 11.654, 0.0], [0.0, 0.0, 11.654]], "sites_fractional": [["La", 0.6127, 0.8658, 0.2652], ["La", 0.3369, 0.6852, 0.6631], ["La", 0.0385, 0.1748, 0.6307], ["Y", 0.1303, 0.8988, 0.6387], ["Y", 0.1381, 0.4749, 0.4402], ["O", 0.1732, 0.0448, 0.5248], ["O", 0.5255, 0.6172, 0.6171], ["Y", 0.8407, 0.2811, 0.8565], ["O", 0.7511, 0.9072, 0.5586], ["O", 0.1622, 0.0051, 0.0021], ["O", 0.2015, 0.3532, 0.8262], ["O", 0.9021, 0.1279, 0.4878], ["O", 0.2627, 0.8433, 0.7699], ["La", 0.3385, 0.3201, 0.6652], ["O", 0.1496, 0.459, 0.092], ["O", 0.2214, 0.0553, 0.2737], ["O", 0.5194, 0.7196, 0.1607], ["O", 0.1333, 0.32, 0.3313], ["Y", 0.1205, 0.8069, 0.3542], ["O", 0.7218, 0.0485, 0.3232], ["Y", 0.538, 0.7735, 0.9793], ["O", 0.6173, 0.4098, 0.9852], ["La", 0.6045, 0.5427, 0.8064], ["O", 0.668, 0.929, 0.0738], ["Y", 0.3749, 0.8933, 0.4368], ["O", 0.6714, 0.2761, 0.2412], ["Y", 0.0774, 0.4772, 0.7453], ["Y", 0.7035, 0.9909, 0.8806], ["O", 0.878, 0.4107, 0.9938], ["O", 0.4779, 0.1983, 0.0336], ["O", 0.1992, 0.2218, 0.0864], ["O", 0.1153, 0.0509, 0.7642], ["O", 0.4302, 0.6523, 0.8673], ["Y", 0.0255, 0.3232, 0.0659], ["O", 0.5254, 0.7629, 0.4236], ["Y", 0.9824, 0.9841, 0.8858], ["Y", 0.6089, 0.8008, 0.6319], ["Y", 0.901, 0.6991, 0.859], ["O", 0.0319, 0.7993, 0.003], ["O", 0.295, 0.8092, 0.2882], ["Y", 0.7464, 0.5214, 0.0754], ["O", 0.0758, 0.5891, 0.8931], ["O", 0.3006, 0.5136, 0.3427], ["O", 0.8322, 0.8633, 0.9136], ["O", 0.3962, 0.4737, 0.1155], ["Y", 0.0718, 0.6267, 0.086], ["Y", 0.8702, 0.8421, 0.1083], ["Y", 0.4221, 0.9793, 0.7792], ["O", 0.6926, 0.6507, 0.9577], ["O", 0.008, 0.2046, 0.9225], ["Y", 0.8737, 0.7469, 0.6033], ["O", 0.7169, 0.2989, 0.5013], ["O", 0.759, 0.618, 0.4932], ["La", 0.8624, 0.288, 0.3618], ["O", 0.4065, 0.248, 0.2618], ["O", 0.4471, 0.4078, 0.8075], ["O", 0.3642, 0.1622, 0.8005], ["O", 0.4055, 0.2043, 0.5119], ["O", 0.7105, 0.1738, 0.9463], ["Y", 0.2248, 0.8334, 0.9532], ["Y", 0.5311, 0.3424, 0.1334], ["Y", 0.2417, 0.1779, 0.4163], ["O", 0.2547, 0.6806, 0.06], ["O", 0.9393, 0.2125, 0.1924], ["O", 0.2343, 0.7895, 0.52], ["O", 0.7104, 0.5277, 0.2661], ["La", 0.5538, 0.182, 0.3831], ["Y", 0.8699, 0.9542, 0.4007], ["Y", 0.355, 0.6507, 0.2132], ["Y", 0.0712, 0.067, 0.1598], ["O", 0.9949, 0.8415, 0.4945], ["O", 0.2131, 0.5308, 0.6245], ["O", 0.0634, 0.6361, 0.3049], ["O", 0.7402, 0.7014, 0.7284], ["O", 0.7063, 0.3678, 0.7472], ["O", 0.9322, 0.5838, 0.6856], ["O", 0.9439, 0.3418, 0.6992], ["O", 0.4432, 0.8912, 0.6139], ["O", 0.8484, 0.0895, 0.765], ["Y", 0.1987, 0.1723, 0.8987], ["La", 0.3666, 0.0643, 0.1379], ["La", 0.7293, 0.1196, 0.6125], ["Y", 0.8196, 0.4506, 0.6048], ["O", 0.4723, 0.0082, 0.3145], ["O", 0.5762, 0.8691, 0.8136], ["O", 0.9978, 0.9203, 0.2571], ["O", 0.9855, 0.8264, 0.7428], ["O", 0.1688, 0.3046, 0.5567], ["O", 0.9359, 0.4566, 0.4415], ["La", 0.7548, 0.125, 0.133], ["La", 0.3075, 0.5037, 0.9401], ["O", 0.9095, 0.0201, 0.0595], ["La", 0.5816, 0.5782, 0.426], ["Y", 0.866, 0.6181, 0.3241], ["Y", 0.2653, 0.3678, 0.2106], ["Y", 0.5469, 0.2507, 0.8673], ["O", 0.7999, 0.799, 0.2965], ["O", 0.5901, 0.0955, 0.7525], ["O", 0.3971, 0.9171, 0.9751], ["O", 0.8872, 0.6433, 0.1257]]}, "structure_after_r2scan": {"lattice_angstrom": [[11.953, -0.007, 0.146], [-0.007, 11.014, -0.074], [0.146, -0.074, 11.806]], "sites_fractional": [["La", 0.6084, 0.8355, 0.2872], ["La", 0.3449, 0.654, 0.6684], ["La", 0.0152, 0.1431, 0.6161], ["Y", 0.1564, 0.8893, 0.6452], ["Y", 0.1267, 0.5536, 0.4399], ["O", 0.2172, 0.001, 0.4965], ["O", 0.5287, 0.5866, 0.6179], ["Y", 0.8513, 0.2717, 0.8512], ["O", 0.7582, 0.9096, 0.6002], ["O", 0.1561, 0.9931, 0.0069], ["O", 0.2071, 0.3498, 0.8375], ["O", 0.8565, 0.1549, 0.4869], ["O", 0.2913, 0.8395, 0.7527], ["La", 0.3533, 0.2971, 0.6796], ["O", 0.1378, 0.4893, 0.0832], ["O", 0.1989, 0.0745, 0.2692], ["O", 0.4799, 0.8067, 0.1489], ["O", 0.1484, 0.3496, 0.3717], ["Y", 0.1102, 0.8951, 0.3723], ["O", 0.6892, 0.0253, 0.3423], ["Y", 0.5368, 0.7869, 0.9749], ["O", 0.6229, 0.3946, 0.0003], ["La", 0.6081, 0.5309, 0.8187], ["O", 0.6786, 0.9198, 0.0316], ["Y", 0.3596, 0.8617, 0.4404], ["O", 0.6598, 0.2605, 0.2443], ["Y", 0.1097, 0.4329, 0.707], ["Y", 0.718, 0.9792, 0.8461], ["O", 0.9007, 0.4533, 0.9368], ["O", 0.475, 0.1754, 0.0636], ["O", 0.1734, 0.2436, 0.0853], ["O", 0.119, 0.0521, 0.7623], ["O", 0.4441, 0.6409, 0.8727], ["Y", 0.0203, 0.3523, 0.0453], ["O", 0.4643, 0.696, 0.3705], ["Y", 0.992, 0.9788, 0.891], ["Y", 0.6255, 0.7726, 0.616], ["Y", 0.0024, 0.641, 0.8714], ["O", 0.0327, 0.7692, 0.0083], ["O", 0.2594, 0.8298, 0.2738], ["Y", 0.7604, 0.5036, 0.0781], ["O", 0.176, 0.6032, 0.8316], ["O", 0.2177, 0.5675, 0.2859], ["O", 0.8495, 0.8382, 0.8593], ["O", 0.3927, 0.48, 0.1357], ["Y", 0.0966, 0.664, 0.159], ["Y", 0.836, 0.801, 0.061], ["Y", 0.4375, 0.9636, 0.7648], ["O", 0.6946, 0.6586, 0.0003], ["O", 0.0056, 0.1947, 0.9299], ["Y", 0.8916, 0.7887, 0.6747], ["O", 0.6937, 0.3563, 0.496], ["O", 0.6979, 0.6983, 0.4413], ["La", 0.8339, 0.3197, 0.3499], ["O", 0.3913, 0.2743, 0.2932], ["O", 0.4624, 0.3888, 0.8211], ["O", 0.3685, 0.1464, 0.8158], ["O", 0.4145, 0.1912, 0.5258], ["O", 0.7213, 0.1611, 0.944], ["Y", 0.2235, 0.818, 0.927], ["Y", 0.5191, 0.3372, 0.1514], ["Y", 0.251, 0.1892, 0.4234], ["O", 0.2627, 0.6966, 0.0594], ["O", 0.9167, 0.2524, 0.1706], ["O", 0.2222, 0.7449, 0.5212], ["O", 0.7194, 0.5087, 0.2665], ["La", 0.5409, 0.1621, 0.3806], ["Y", 0.8409, 0.9628, 0.4239], ["Y", 0.3617, 0.6684, 0.2147], ["Y", 0.0532, 0.0897, 0.1552], ["O", 0.9921, 0.9008, 0.542], ["O", 0.2386, 0.4984, 0.5929], ["O", 0.0307, 0.7067, 0.3403], ["O", 0.7532, 0.6428, 0.6878], ["O", 0.7191, 0.3543, 0.7423], ["O", 0.9788, 0.5888, 0.6848], ["O", 0.9471, 0.331, 0.6871], ["O", 0.4619, 0.8606, 0.5912], ["O", 0.8586, 0.0925, 0.7553], ["Y", 0.2009, 0.1625, 0.9036], ["La", 0.3509, 0.9981, 0.1497], ["La", 0.7086, 0.1823, 0.6212], ["Y", 0.837, 0.4779, 0.6197], ["O", 0.453, 0.9877, 0.3239], ["O", 0.5876, 0.8458, 0.7978], ["O", 0.9762, 0.0007, 0.305], ["O", 0.0489, 0.8152, 0.7784], ["O", 0.1735, 0.2582, 0.6], ["O", 0.9166, 0.494, 0.4441], ["La", 0.7486, 0.0986, 0.1276], ["La", 0.3076, 0.5046, 0.9493], ["O", 0.9077, 0.9928, 0.0618], ["La", 0.5833, 0.5318, 0.4306], ["Y", 0.8522, 0.6448, 0.3245], ["Y", 0.2412, 0.3785, 0.2157], ["Y", 0.5428, 0.2279, 0.8976], ["O", 0.799, 0.8181, 0.2482], ["O", 0.5899, 0.0966, 0.7559], ["O", 0.392, 0.9156, 0.9496], ["O", 0.9072, 0.6107, 0.1429]]}, "run_times": ["r²SCAN and HSE06 on the channel's crystal in our DFT code (4 atoms): 11 s on 16 vCPUs (Intel Xeon).", "melt, quench and vibrations of the glass with PET-MAD, 6 runs (100 atoms): 832 to 2,597 s each on 4 vCPUs (AMD EPYC, Intel Xeon).", "r²SCAN relaxation of the glass in our DFT code, 6 runs (100 atoms): 227 to 1,230 s each on 16 vCPUs (AMD EPYC, Intel Xeon).", "levels of the glass in our DFT code, once with HSE06 and twice with dielectric-dependent PBE0, 6 runs (100 atoms): 257 to 432 s each on 16 vCPUs (AMD EPYC, Intel Xeon).", "melt and quench of the insulator on the channel with PET-MAD, 10 runs (277 atoms): 677 to 1,670 s each on 16 vCPUs (AMD EPYC, Intel Xeon).", "r²SCAN relaxation of the stack in our DFT code, 10 runs (367 atoms): 341 to 1,315 s each on 16 vCPUs (Intel Xeon)."]}